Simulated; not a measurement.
{"series": "A molecule breaks one of a surface atom's bonds (the etchant: HCl; the surface: amorphous SiO₂ with 4.1 OH per nm²; the site: 1; the bond: to *O (a back bond); the atom's end groups: F₂; the atom's bonds to the solid: 2; the earlier steps: 1 × HF)", "what_changes": "the proton's relay", "about": "These values are gathered from the members' own records, and the series may have further members that aren't given here. A pair of members is compared in the methods that have both. The methods disagree on it if two put it in opposite orders, each by more than any stated margin, and it's otherwise too close to tell if one is within that margin. Signs are counted likewise. A percentage is null where the mean size is within the margin. Agreement between methods doesn't show that they're right.", "quantities": [{"quantity": "the barrier from the lowest earlier minimum on the surface to the saddle, in eV", "methods_and_checks": ["Plane-wave PAW DFT on slabs in the DFT code, with no zero-point terms. A learned potential proposed the structures, r²SCAN+rVV10 converged them, and any other method is a single point on those. Where 17 saddles from the same search were set against experiments, mostly for small molecules on silicon and metals, r²SCAN+rVV10's energy from the gas was off by 0.38 eV on average (70% of their mean size), and too low in 16. Against seven measured activation energies of eliminations from silanes, halodisilanes and germanes in the gas, r²SCAN+rVV10 with zero-point terms was off by 0.18 eV on average (8%), and missed our mark on the changes between like reactions (0.28 eV off, or about 100% of their mean size). On those molecules ωB97M-V (7%) and CCSD(T) (5%) met our marks. The highest step of one atom's removal didn't predict the measured activation energies of eight whole etches of Si and SiO₂, and missed our mark. Three of those, all by halogens or their atoms, had a stage for which no path to a stable product was found, and the other five were off by 0.8 eV on average (about 80%). RPBE has no dispersion term, so can put a state that dispersion binds, as it does a large adsorbed molecule, far too high. The methods' agreement is therefore also counted without it. A value “on a cluster” is a hybrid's on the slab, corrected to the named method on a cluster that is cut from it, and so isn't independent of that hybrid's."], "members": [{"member": "H₂O", "note": "Its own record lists a doubt. In its adsorbed complex a proton is shared or has passed to a base.", "r²SCAN+rVV10": 0.9, "CCSD(T) on a cluster": 1.02, "HSE06-D3(BJ)": 0.97, "rev-vdW-DF2": 0.95, "RPBE": 1.12, "ωB97M-V": 0.9}, {"member": "none", "note": "Its own record lists a doubt.", "r²SCAN+rVV10": 1.33, "CCSD(T) on a cluster": 1.57, "HSE06-D3(BJ)": 1.44, "rev-vdW-DF2": 1.32, "RPBE": 1.39, "ωB97M-V": 1.45}], "agreement": {"margin": 0.03, "all methods but CCSD(T) on a cluster and RPBE": {"on_each_member's_sign": {"agree": 2, "disagree": 0}, "on_each_pair's_order": {"agree": 1, "disagree": 0}}, "all methods": {"on_each_member's_sign": {"agree": 2, "disagree": 0}, "on_each_pair's_order": {"agree": 1, "disagree": 0}}, "HSE06-D3(BJ) against r²SCAN+rVV10": {"on_each_member's_sign": {"agree": 2, "disagree": 0}, "on_each_pair's_order": {"agree": 1, "disagree": 0}, "mean_difference": 0.09, "mean_absolute_difference_as_percent_of_the_mean_size": 8.1, "mean_absolute_difference_in_changes_between_members_as_percent_of_their_mean_size": 9.3}, "rev-vdW-DF2 against r²SCAN+rVV10": {"on_each_member's_sign": {"agree": 2, "disagree": 0}, "on_each_pair's_order": {"agree": 1, "disagree": 0}, "mean_difference": 0.02, "mean_absolute_difference_as_percent_of_the_mean_size": 2.7, "mean_absolute_difference_in_changes_between_members_as_percent_of_their_mean_size": 14.0}, "ωB97M-V against r²SCAN+rVV10": {"on_each_member's_sign": {"agree": 2, "disagree": 0}, "on_each_pair's_order": {"agree": 1, "disagree": 0}, "mean_difference": 0.06, "mean_absolute_difference_as_percent_of_the_mean_size": 5.4, "mean_absolute_difference_in_changes_between_members_as_percent_of_their_mean_size": 27.9}, "CCSD(T) on a cluster against r²SCAN+rVV10": {"on_each_member's_sign": {"agree": 2, "disagree": 0}, "on_each_pair's_order": {"agree": 1, "disagree": 0}, "mean_difference": 0.18, "mean_absolute_difference_as_percent_of_the_mean_size": 16.1, "mean_absolute_difference_in_changes_between_members_as_percent_of_their_mean_size": 27.9}, "RPBE against r²SCAN+rVV10": {"on_each_member's_sign": {"agree": 2, "disagree": 0}, "on_each_pair's_order": {"agree": 1, "disagree": 0}, "mean_difference": 0.14, "mean_absolute_difference_as_percent_of_the_mean_size": 12.6, "mean_absolute_difference_in_changes_between_members_as_percent_of_their_mean_size": 37.2}}}, {"quantity": "the largest rise on the whole way from the reactants to the products, any desorption included, in eV", "methods_and_checks": ["Plane-wave PAW DFT on slabs in the DFT code, with no zero-point terms. A learned potential proposed the structures, r²SCAN+rVV10 converged them, and any other method is a single point on those. Where 17 saddles from the same search were set against experiments, mostly for small molecules on silicon and metals, r²SCAN+rVV10's energy from the gas was off by 0.38 eV on average (70% of their mean size), and too low in 16. Against seven measured activation energies of eliminations from silanes, halodisilanes and germanes in the gas, r²SCAN+rVV10 with zero-point terms was off by 0.18 eV on average (8%), and missed our mark on the changes between like reactions (0.28 eV off, or about 100% of their mean size). On those molecules ωB97M-V (7%) and CCSD(T) (5%) met our marks. The highest step of one atom's removal didn't predict the measured activation energies of eight whole etches of Si and SiO₂, and missed our mark. Three of those, all by halogens or their atoms, had a stage for which no path to a stable product was found, and the other five were off by 0.8 eV on average (about 80%). RPBE has no dispersion term, so can put a state that dispersion binds, as it does a large adsorbed molecule, far too high. The methods' agreement is therefore also counted without it. A value “on a cluster” is a hybrid's on the slab, corrected to the named method on a cluster that is cut from it, and so isn't independent of that hybrid's."], "members": [{"member": "H₂O", "note": "Its own record lists a doubt. In its adsorbed complex a proton is shared or has passed to a base. It includes the relay's own desorption.", "r²SCAN+rVV10": 1.21, "CCSD(T) on a cluster": 1.06, "HSE06-D3(BJ)": 1.16, "rev-vdW-DF2": 1.14, "RPBE": 1.12, "ωB97M-V": 1.05}, {"member": "none", "note": "Its own record lists a doubt.", "r²SCAN+rVV10": 1.33, "CCSD(T) on a cluster": 1.57, "HSE06-D3(BJ)": 1.44, "rev-vdW-DF2": 1.32, "RPBE": 1.39, "ωB97M-V": 1.45}], "agreement": {"margin": 0.03, "all methods but CCSD(T) on a cluster and RPBE": {"on_each_member's_sign": {"agree": 2, "disagree": 0}, "on_each_pair's_order": {"agree": 1, "disagree": 0}}, "all methods": {"on_each_member's_sign": {"agree": 2, "disagree": 0}, "on_each_pair's_order": {"agree": 1, "disagree": 0}}, "HSE06-D3(BJ) against r²SCAN+rVV10": {"on_each_member's_sign": {"agree": 2, "disagree": 0}, "on_each_pair's_order": {"agree": 1, "disagree": 0}, "mean_difference": 0.03, "mean_absolute_difference_as_percent_of_the_mean_size": 6.3, "mean_absolute_difference_in_changes_between_members_as_percent_of_their_mean_size": 133.3}, "rev-vdW-DF2 against r²SCAN+rVV10": {"on_each_member's_sign": {"agree": 2, "disagree": 0}, "on_each_pair's_order": {"agree": 1, "disagree": 0}, "mean_difference": -0.04, "mean_absolute_difference_as_percent_of_the_mean_size": 3.1, "mean_absolute_difference_in_changes_between_members_as_percent_of_their_mean_size": 50.0}, "ωB97M-V against r²SCAN+rVV10": {"on_each_member's_sign": {"agree": 2, "disagree": 0}, "on_each_pair's_order": {"agree": 1, "disagree": 0}, "mean_difference": -0.02, "mean_absolute_difference_as_percent_of_the_mean_size": 11.0, "mean_absolute_difference_in_changes_between_members_as_percent_of_their_mean_size": 233.3}, "CCSD(T) on a cluster against r²SCAN+rVV10": {"on_each_member's_sign": {"agree": 2, "disagree": 0}, "on_each_pair's_order": {"agree": 1, "disagree": 0}, "mean_difference": 0.045, "mean_absolute_difference_as_percent_of_the_mean_size": 15.4, "mean_absolute_difference_in_changes_between_members_as_percent_of_their_mean_size": 325.0}, "RPBE against r²SCAN+rVV10": {"on_each_member's_sign": {"agree": 2, "disagree": 0}, "on_each_pair's_order": {"agree": 1, "disagree": 0}, "mean_difference": -0.015, "mean_absolute_difference_as_percent_of_the_mean_size": 5.9, "mean_absolute_difference_in_changes_between_members_as_percent_of_their_mean_size": 125.0}}}, {"quantity": "the saddle's energy from the gas, in eV", "methods_and_checks": ["Plane-wave PAW DFT on slabs in the DFT code, with no zero-point terms. A learned potential proposed the structures, r²SCAN+rVV10 converged them, and any other method is a single point on those. Where 17 saddles from the same search were set against experiments, mostly for small molecules on silicon and metals, r²SCAN+rVV10's energy from the gas was off by 0.38 eV on average (70% of their mean size), and too low in 16. Against seven measured activation energies of eliminations from silanes, halodisilanes and germanes in the gas, r²SCAN+rVV10 with zero-point terms was off by 0.18 eV on average (8%), and missed our mark on the changes between like reactions (0.28 eV off, or about 100% of their mean size). On those molecules ωB97M-V (7%) and CCSD(T) (5%) met our marks. The highest step of one atom's removal didn't predict the measured activation energies of eight whole etches of Si and SiO₂, and missed our mark. Three of those, all by halogens or their atoms, had a stage for which no path to a stable product was found, and the other five were off by 0.8 eV on average (about 80%). RPBE has no dispersion term, so can put a state that dispersion binds, as it does a large adsorbed molecule, far too high. The methods' agreement is therefore also counted without it. A value “on a cluster” is a hybrid's on the slab, corrected to the named method on a cluster that is cut from it, and so isn't independent of that hybrid's."], "members": [{"member": "H₂O", "note": "Its own record lists a doubt. In its adsorbed complex a proton is shared or has passed to a base.", "r²SCAN+rVV10": -0.33, "CCSD(T) on a cluster": 0.05, "HSE06-D3(BJ)": -0.22, "rev-vdW-DF2": -0.23, "RPBE": 0.71, "ωB97M-V": -0.13}, {"member": "none", "note": "Its own record lists a doubt.", "r²SCAN+rVV10": 0.92, "CCSD(T) on a cluster": 1.2, "HSE06-D3(BJ)": 0.98, "rev-vdW-DF2": 0.93, "RPBE": 1.36, "ωB97M-V": 1.07}], "agreement": {"margin": 0.03, "all methods but CCSD(T) on a cluster and RPBE": {"on_each_member's_sign": {"agree": 2, "disagree": 0}, "on_each_pair's_order": {"agree": 1, "disagree": 0}}, "all methods": {"on_each_member's_sign": {"agree": 1, "disagree": 1}, "on_each_pair's_order": {"agree": 1, "disagree": 0}}, "HSE06-D3(BJ) against r²SCAN+rVV10": {"on_each_member's_sign": {"agree": 2, "disagree": 0}, "on_each_pair's_order": {"agree": 1, "disagree": 0}, "mean_difference": 0.085, "mean_absolute_difference_as_percent_of_the_mean_size": 13.6, "mean_absolute_difference_in_changes_between_members_as_percent_of_their_mean_size": 4.0}, "rev-vdW-DF2 against r²SCAN+rVV10": {"on_each_member's_sign": {"agree": 2, "disagree": 0}, "on_each_pair's_order": {"agree": 1, "disagree": 0}, "mean_difference": 0.055, "mean_absolute_difference_as_percent_of_the_mean_size": 8.8, "mean_absolute_difference_in_changes_between_members_as_percent_of_their_mean_size": 7.2}, "ωB97M-V against r²SCAN+rVV10": {"on_each_member's_sign": {"agree": 2, "disagree": 0}, "on_each_pair's_order": {"agree": 1, "disagree": 0}, "mean_difference": 0.175, "mean_absolute_difference_as_percent_of_the_mean_size": 28.0, "mean_absolute_difference_in_changes_between_members_as_percent_of_their_mean_size": 4.0}, "CCSD(T) on a cluster against r²SCAN+rVV10": {"on_each_member's_sign": {"agree": 1, "disagree": 1}, "on_each_pair's_order": {"agree": 1, "disagree": 0}, "mean_difference": 0.33, "mean_absolute_difference_as_percent_of_the_mean_size": 52.8, "mean_absolute_difference_in_changes_between_members_as_percent_of_their_mean_size": 8.0}, "RPBE against r²SCAN+rVV10": {"on_each_member's_sign": {"agree": 1, "disagree": 1}, "on_each_pair's_order": {"agree": 1, "disagree": 0}, "mean_difference": 0.74, "mean_absolute_difference_as_percent_of_the_mean_size": 118.4, "mean_absolute_difference_in_changes_between_members_as_percent_of_their_mean_size": 48.0}}}, {"quantity": "the adsorption energy, in eV", "methods_and_checks": ["Plane-wave PAW DFT on slabs in the DFT code, with no zero-point terms. A learned potential proposed the structures, r²SCAN+rVV10 converged them, and any other method is a single point on those. Where 17 saddles from the same search were set against experiments, mostly for small molecules on silicon and metals, r²SCAN+rVV10's energy from the gas was off by 0.38 eV on average (70% of their mean size), and too low in 16. Against seven measured activation energies of eliminations from silanes, halodisilanes and germanes in the gas, r²SCAN+rVV10 with zero-point terms was off by 0.18 eV on average (8%), and missed our mark on the changes between like reactions (0.28 eV off, or about 100% of their mean size). On those molecules ωB97M-V (7%) and CCSD(T) (5%) met our marks. The highest step of one atom's removal didn't predict the measured activation energies of eight whole etches of Si and SiO₂, and missed our mark. Three of those, all by halogens or their atoms, had a stage for which no path to a stable product was found, and the other five were off by 0.8 eV on average (about 80%). RPBE has no dispersion term, so can put a state that dispersion binds, as it does a large adsorbed molecule, far too high. The methods' agreement is therefore also counted without it. A value “on a cluster” is a hybrid's on the slab, corrected to the named method on a cluster that is cut from it, and so isn't independent of that hybrid's."], "members": [{"member": "H₂O", "note": "Its own record lists a doubt. In its adsorbed complex a proton is shared or has passed to a base.", "r²SCAN+rVV10": -1.24, "CCSD(T) on a cluster": -0.97, "HSE06-D3(BJ)": -1.19, "rev-vdW-DF2": -1.17, "RPBE": -0.41, "ωB97M-V": -1.03}, {"member": "none", "note": "Its own record lists a doubt.", "CCSD(T) on a cluster": -0.38, "HSE06-D3(BJ)": -0.45, "rev-vdW-DF2": -0.39, "RPBE": -0.03, "ωB97M-V": -0.38}]}, {"quantity": "the reaction energy, in eV", "methods_and_checks": ["Plane-wave PAW DFT on slabs in the DFT code, with no zero-point terms. A learned potential proposed the structures, r²SCAN+rVV10 converged them, and any other method is a single point on those. Where 17 saddles from the same search were set against experiments, mostly for small molecules on silicon and metals, r²SCAN+rVV10's energy from the gas was off by 0.38 eV on average (70% of their mean size), and too low in 16. Against seven measured activation energies of eliminations from silanes, halodisilanes and germanes in the gas, r²SCAN+rVV10 with zero-point terms was off by 0.18 eV on average (8%), and missed our mark on the changes between like reactions (0.28 eV off, or about 100% of their mean size). On those molecules ωB97M-V (7%) and CCSD(T) (5%) met our marks. The highest step of one atom's removal didn't predict the measured activation energies of eight whole etches of Si and SiO₂, and missed our mark. Three of those, all by halogens or their atoms, had a stage for which no path to a stable product was found, and the other five were off by 0.8 eV on average (about 80%). RPBE has no dispersion term, so can put a state that dispersion binds, as it does a large adsorbed molecule, far too high. The methods' agreement is therefore also counted without it. A value “on a cluster” is a hybrid's on the slab, corrected to the named method on a cluster that is cut from it, and so isn't independent of that hybrid's. A relay comes back unchanged, so it can't change this energy. Any differences here only show which forms of the surface and the product each case's search found."], "members": [{"member": "H₂O", "note": "Its own record lists a doubt. In its adsorbed complex a proton is shared or has passed to a base. It's to the lowest product found. The path's own is -0.03 eV in r²SCAN+rVV10.", "r²SCAN+rVV10": -0.13, "CCSD(T) on a cluster": 0.0, "HSE06-D3(BJ)": -0.11, "rev-vdW-DF2": -0.11, "RPBE": 0.01, "ωB97M-V": -0.08}, {"member": "none", "note": "Its own record lists a doubt. It's to the lowest product found. The path's own is -0.03 eV in r²SCAN+rVV10.", "r²SCAN+rVV10": -0.13, "CCSD(T) on a cluster": 0.0, "HSE06-D3(BJ)": -0.11, "rev-vdW-DF2": -0.11, "RPBE": 0.01, "ωB97M-V": -0.08}], "agreement": {"margin": 0.03, "all methods but CCSD(T) on a cluster and RPBE": {"on_each_member's_sign": {"agree": 2, "disagree": 0}, "on_each_pair's_order": {"agree": 0, "disagree": 0, "too_close_to_tell": 1}}, "all methods": {"on_each_member's_sign": {"agree": 0, "disagree": 0, "too_close_to_tell": 2}, "on_each_pair's_order": {"agree": 0, "disagree": 0, "too_close_to_tell": 1}}, "HSE06-D3(BJ) against r²SCAN+rVV10": {"on_each_member's_sign": {"agree": 2, "disagree": 0}, "on_each_pair's_order": {"agree": 0, "disagree": 0, "too_close_to_tell": 1}, "mean_difference": 0.02, "mean_absolute_difference_as_percent_of_the_mean_size": 15.4, "mean_absolute_difference_in_changes_between_members_as_percent_of_their_mean_size": null}, "rev-vdW-DF2 against r²SCAN+rVV10": {"on_each_member's_sign": {"agree": 2, "disagree": 0}, "on_each_pair's_order": {"agree": 0, "disagree": 0, "too_close_to_tell": 1}, "mean_difference": 0.02, "mean_absolute_difference_as_percent_of_the_mean_size": 15.4, "mean_absolute_difference_in_changes_between_members_as_percent_of_their_mean_size": null}, "ωB97M-V against r²SCAN+rVV10": {"on_each_member's_sign": {"agree": 2, "disagree": 0}, "on_each_pair's_order": {"agree": 0, "disagree": 0, "too_close_to_tell": 1}, "mean_difference": 0.05, "mean_absolute_difference_as_percent_of_the_mean_size": 38.5, "mean_absolute_difference_in_changes_between_members_as_percent_of_their_mean_size": null}, "CCSD(T) on a cluster against r²SCAN+rVV10": {"on_each_member's_sign": {"agree": 0, "disagree": 0, "too_close_to_tell": 2}, "on_each_pair's_order": {"agree": 0, "disagree": 0, "too_close_to_tell": 1}, "mean_difference": 0.13, "mean_absolute_difference_as_percent_of_the_mean_size": 100.0, "mean_absolute_difference_in_changes_between_members_as_percent_of_their_mean_size": null}, "RPBE against r²SCAN+rVV10": {"on_each_member's_sign": {"agree": 0, "disagree": 0, "too_close_to_tell": 2}, "on_each_pair's_order": {"agree": 0, "disagree": 0, "too_close_to_tell": 1}, "mean_difference": 0.14, "mean_absolute_difference_as_percent_of_the_mean_size": 107.7, "mean_absolute_difference_in_changes_between_members_as_percent_of_their_mean_size": null}}}]}